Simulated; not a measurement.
{"film": "amorphous In–Ga–Sn–Zn oxide (In:Ga:Sn:Zn = 2:1:1:2)", "defect": "an oxygen vacancy", "series": "Oxygen vacancies in amorphous In–Ga–Sn–Zn oxide (In:Ga:Sn:Zn = 2:1:1:2), from site to site", "method": "Plane-wave PAW DFT in our DFT code, at the one k-point (¼, ¼, ¼) and at the film's own fixed lattice. r²SCAN found the structures, with the middle of a smooth cutoff at 330 eV in the searches and then at 540 eV. HSE06, DD-PBE0 and HISS are single points at those structures, at 510 eV. DD-PBE0 has 1/ε∞ = 0.259 of exact exchange, by the film's calculated ε∞, and HISS is a double range-separated hybrid. An even number of electrons was relaxed without spin, and then tested for a lower magnetic state in r²SCAN, but in the hybrids only at saddles with a narrow gap. \"HSE06, relaxed\" is no single point, but has each structure converged again in HSE06. At each charge DFT relaxed starting structures about the site, and for a full shell that stayed there a learned potential proposed more. The lowest form at the site was taken, which needn't be the lowest in the cell. Where hops were searched, it then settled, step by step, into any lower minimum that it reaches with its electrons kept, either over less than 0.2 eV or, if that minimum is no hop away, by a way no higher than its lowest hop. Values are for the settled form unless they say otherwise. A vacancy lies at that O site of the perfect film which is left over when all O are matched to those by the least movement, so it can move while trapped electrons stay on some of the same metals. An ionised one often settles at another site, and its main level then includes that move. Annealing, which wasn't done, would let an ionised one find lower sites and the glass close up further about it, and so raise its levels. Where no other start held two electrons, some moved metals or an O by 1 to 3 Å to make room for them, and how fast such a form arises is unknown. A formation energy has the Fermi level at the conduction edge, counts O from ½O₂ and H from ½H₂ at rest, and has Kumagai and Oba's correction for a charge's images. A level (q/q′) is the Fermi level at which those charges tie. Levels are counted from the same method's conduction edge in the perfect cell, with its atoms at rest, so a negative one is in the gap and a positive one in the band. That edge is at Γ, from a 2×2×2 mesh. Electrons that spread over more than a quarter of the atoms are the band's, and give no value. Atoms' shares and charges, lengths and harmonic wavenumbers are r²SCAN's. A free energy adds the ideal gas and three modes for each atom that comes or goes, and no other change in the film's vibrations or edges. To see whether the glass itself had relaxed, each full shell's form was undone, with any missing O put back in the best of up to 25 holes. A form one hop away wasn't, and may include such a gain. It's the end of one of the lowest few hops, and others may end lower. A metal counts as bonded to O and to H within 2.65 and 2.45 Å for In, 2.35 and 2.2 Å for Ga, 2.6 and 2.35 Å for Sn and 2.5 and 2.25 Å for Zn. A bond to O is broken or made if it passes that by 0.15 Å on both sides. Coordinates are in Å from the O, the vacant site, the H or the middle of two H.", "film's_making": "The film is modelled by 6 cubic and periodic cells of 145 atoms, with no surface and no hydrogen of their own. They're fully oxidised (In at +3, Ga at +3, Sn at +4, Zn at +2), so no cation dopes them, and they have no carriers. A learned potential cooled each from a melt, at 30 K/ps from 1,900 to 700 K, at no pressure. Its cations began mixed at random, and cells so small can't show whether they would separate. 1 more of this film's cells was dropped for beginning to crystallise. r²SCAN relaxed the cells to zero pressure, though a cube keeps a shear stress, mostly of 1 to 2 GPa, and aged them: it put a vacancy (neutral, and +2) or a proton at each O, or a hydride beside each metal atom, relaxed, undid that and relaxed again, and kept forms that were over 0.04 eV lower with no O–O or metal–metal bond. A wider search can still find lower ones. A sputtered or ALD film isn't made so, and its structure may differ.", "known_errors": "A random sample of defects was repeated, across some tens of amorphous oxides of In or Sn with various other cations. At the same structures, 34 r²SCAN levels differed in VASP by 0.03 eV, and 70 formation energies by 0.05 (root mean squares; 2 and 4% of the gap). From each method's conduction edge, 136 levels lay on average 0.53 eV higher in r²SCAN than in the RPA with G₀W₀'s edge, and 0.38 higher in HSE06 (20 and 14% of G₀W₀'s gap). DD-PBE0's and HISS's differed from the RPA's by 2 and 4% of it (root mean squares), though their gaps are 19 and 23% wider. None of those was a one-electron level, or that of a hydroxyl's own search. The following tests are of the same methods in amorphous In–Ga–Zn oxides, and not in this film. At 34 sites r²SCAN's search was repeated with twice the effort and another seed. Of their 60 forms, 49 kept their energy within 0.05 eV. Seven came out lower, by up to 0.4 eV (about 30% of r²SCAN's gap), and four higher, by up to 0.75. Forms in five compositions were relaxed again in cells eight times as large, in r²SCAN at the lower cutoff and with no new search. Some bare vacancies then gave their electrons to the band, and fell by 0.4 to 1.5 eV (30% of r²SCAN's gap or more), so the small cell can hold forms that a film wouldn't. They were all three neutral ones whose filled level lay within 0.3 eV of the conduction edge, three of 13 from there to 0.7, and seven of nine at +1 within 0.6, but none of 13 deeper forms. With electrons kept at the defect, 39 levels moved by 0.05 eV (root mean square; 4% of that gap), and 81 formation energies by 0.06, but 20 others, in which more than five atoms move over 0.5 Å, by 0.18 (15%). Where the ionised vacancy barely stays at its site, how far it settles depends on the search. ", "lab_check": "Nothing that this method gives for defects in this film has been checked against measurements. Against six measured amorphous oxides with Sn or Mg, HSE06's gaps were on average 31% too narrow, and HISS's and DD-PBE0's 12 and 15% off (root mean squares). What follows is of the same method in oxides of In, Ga and Zn alone. We found no measured thermodynamic level or formation energy of this defect in an amorphous film, so those and their trends with composition are unchecked. In crystalline ZnO, each method makes the vacancy deep, with no stable +1 charge, as is observed. Its filled level's depth there was 32% (1.0 eV) less than its absorption peak's energy in HSE06, which misses our bar of 0.8 eV, and 9 to 11% less in DD-PBE0 and HISS. With no bar set, 53 neutral vacancies' filled levels in amorphous InGaZnO₄ were compared with the mean optical depths of states in two sorts of transistor, which were put down to vacancies only by comparison with DFT. On average HSE06's were 17 and 31% too shallow, DD-PBE0's 36 and 13% too deep, and HISS's within 15%. HSE06's gap of amorphous InGaZnO₄ is 21% under measured ones, and DD-PBE0's and HISS's are 8 to 9% over.", "cell": {"atoms": "In20 Ga10 Sn10 Zn20 O85", "side_Å": 12.12, "film's_density_g/cm³": 6.36}, "site": "cell 5, site 90 (InSn2), an O that was chosen at random, apart from its cell's others", "that_O_in_the_perfect_film": {"its_metals_(and_how_many_O_each_has)": "Sn at 2.05 Å (6 O), Sn at 2.07 Å (6 O), In at 2.15 Å (6 O)", "Bader_charge_e": -1.3, "electron's_potential_energy_over_the_mean_at_O_eV": 0.15, "atoms_within_3.5_Å_xyz": "O 0.00 0.00 0.00; Sn -1.23 -0.29 -1.62; Sn 1.53 1.32 0.43; In -1.29 -0.37 1.67; O -2.43 -1.10 -0.16; O 0.05 2.21 1.57; O 2.22 0.09 1.88; O 0.93 2.59 -1.07; O 2.80 0.34 -0.91; O -2.31 1.51 -1.14; O -0.16 -1.86 -2.44; O -0.28 0.77 -3.03; O -0.84 -2.66 1.45; In -1.46 2.94 0.39; O -2.58 1.49 1.48; Zn 1.97 -1.80 -2.08; O 1.80 -2.94 -0.15"}, "cell's_gap_eV": {"r²SCAN": 1.31, "HSE06": 2.38, "DD-PBE0": 3.16, "HISS": 3.33, "HSE06, relaxed": 2.43}, "calculated_static_permittivity_in_the_correction": 14.9, "charges": [{"charge": "+2", "starting_structures": "30, of which 7 went to another place or bonding", "has_settled_at_another_O_site": {"its_metals_(and_how_many_O_each_has)": "Ga at 1.93 Å (5 O), Zn at 1.97 Å (4 O), Zn at 2.12 Å (4 O), Zn at 2.14 Å (5 O)", "Bader_charge_e": -1.3, "electron's_potential_energy_over_the_mean_at_O_eV": -0.09}, "from_the_chosen_site_Å": 4.99, "film's_change": {"furthest_move": "O by 2.90 Å", "move_over_0.5_Å": "7 O, 3 Zn, 2 In and 1 Ga", "bonds_broken": "6 In–O, 3 Ga–O and 5 Zn–O", "bonds_made": "4 In–O, 1 Sn–O and 3 Zn–O"}, "atoms_within_3.5_Å_xyz": "O -0.76 -0.42 1.53; Zn 0.46 -1.76 0.78; Ga -2.19 -0.45 0.34; Zn -0.31 2.08 -1.05; O -1.91 -0.37 -1.49; O 0.37 0.82 -2.41; O 2.22 1.34 -0.49; O -0.68 2.60 0.90; In -0.30 -1.11 -2.64; In -0.02 1.34 2.56; O 2.44 -1.51 0.88; Zn 3.08 0.41 0.99; O -0.05 -3.31 -0.16; O 1.69 -2.08 -2.12; Sn 2.34 0.81 -2.45", "formation_energy_eV": {"r²SCAN": 1.99, "HSE06": 1.96, "DD-PBE0": 2.65, "HISS": 2.6}, "of_which_the_images'_correction_in_r²SCAN_eV": 0.34, "formation_energy_at_the_chosen_site,_before_it_settles_eV": {"r²SCAN": 1.96, "HSE06": 1.84, "DD-PBE0": 2.52, "HISS": 2.49, "HSE06, relaxed": 1.98}}, {"charge": "+1", "starting_structures": "4, of which 4 gave electrons to the conduction band", "no_form": "r²SCAN found none here, and the hybrids weren't tried."}, {"charge": "0", "starting_structures": "31, of which 9 gave electrons to the conduction band", "trapped_electrons": {"of_the_highest_filled_level": "Sn with 5 O has 18% (and gains 0.63 e), Sn with 5 O has 14% (and gains 0.52 e)", "closest_of_those_metals": "Sn–Sn at 3.33 Å, against 3.79 in the perfect film"}, "film's_change": {"furthest_move": "Zn by 0.93 Å", "move_over_0.5_Å": "1 Zn, 2 O and 1 In", "bonds_broken": "1 In–O and 2 Zn–O", "bonds_made": "3 In–O and 2 Zn–O"}, "atoms_within_3.5_Å_xyz": "Sn 1.38 1.15 0.33; Sn -1.07 -0.18 -1.49; In -1.49 -0.18 1.92; O -0.19 1.89 1.53; O -2.27 -0.99 0.05; O 2.06 -0.06 1.83; O 2.76 0.02 -0.89; O -2.29 1.59 -1.07; O -0.12 -1.86 -2.38; O 1.34 2.38 -1.39; O -0.35 0.83 -3.09; Zn 1.98 -1.74 -2.05; O -1.02 -2.70 1.74; O 1.73 -3.03 -0.05", "trapped_electrons'_Kohn–Sham_level_eV": {"r²SCAN": -0.31, "HSE06": -0.78, "DD-PBE0": -1.49, "HISS": -1.23, "HSE06, relaxed": -0.96}, "formation_energy_eV": {"r²SCAN": 4.13, "HSE06": 3.99, "DD-PBE0": 4.04, "HISS": 4.58, "HSE06, relaxed": 3.99}}], "level_(+2/0)_from_the_conduction_edge_eV": {"r²SCAN": 1.07, "HSE06": 1.02, "DD-PBE0": 0.7, "HISS": 0.99}, "stable_charge_at_the_conduction_edge,_before_any_hop": {"r²SCAN": "+2", "HSE06": "+2", "DD-PBE0": "+2", "HISS": "+2"}, "those_methods_agree_on_it": true, "levels_with_every_charge_at_the_chosen_site_eV": {"(+2/0)": {"r²SCAN": 1.08, "HSE06": 1.08, "DD-PBE0": 0.76, "HISS": 1.04, "HSE06, relaxed": 1.0}}, "notes": ["At charge +2, relaxing in HSE06 led to another structure, with a move of 0.5 Å, so that has no value.", "At charge 0, r²SCAN's search found a way under 0.2 eV high on which it gives electrons to the conduction band."], "note_on_the_runs": "A run of rough relaxations has up to four, with the time of all and the steps of the longest.", "run_times": ["rough r²SCAN relaxations of a search, in our DFT code, 43 runs (144 to 145 atoms): 60 to 2,136 s each on 4 vCPUs (AMD EPYC, AMD EPYC 9755, Intel Xeon).", "relaxations with a learned potential, and not DFT, 2 runs (144 atoms): 4 to 7 s each on one shared H100.", "r²SCAN relaxation and single point, in our DFT code, 6 runs (144 to 145 atoms): 122 to 608 s each on 8 vCPUs (AMD EPYC, AMD EPYC 9755, Intel Xeon).", "single points in HSE06, DD-PBE0, HISS, with the search for lower states, in our DFT code, 4 runs (144 to 145 atoms): 36 to 105 s each on one H100.", "HSE06 relaxation and single point, in our DFT code, 4 runs (144 to 145 atoms): 21 to 24 s each on one H100.", "the molecule O₂ in each method, in our DFT code (2 atoms): 82 s on one H200.", "r²SCAN force constants by finite differences, in our DFT code (145 atoms): 131 s on 8 vCPUs (AMD EPYC).", "single points in r²SCAN, HSE06, DD-PBE0, HISS, with the search for lower states, in our DFT code (145 atoms): 97 s on one H100.", "single points in HSE06, with the search for lower states, in our DFT code (145 atoms): 36 s on one H100."]}